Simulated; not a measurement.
{"formula": "Cs6Mn3Cl14", "space_group": "P3", "property": "refractive index and optical absorption", "method": {"name": "r²SCAN+U+rVV10 by independent particles, moved to HSE06's gap, without excitons, local fields, phonons or spin–orbit coupling", "program": "dft", "known_error": "We have no test on magnets, and in our tests on 54 other crystals with direct gaps over 1.2 eV, it missed the refractive index measured below the gap by 3% on average."}, "notes": ["HSE06 can hold up moments and open a false gap in a compound that is really a metal, as many with one d electron or a mixed valence are.", "The onsets share the error of HSE06's gap. In our tests on 44 magnetic insulators of 3d metals, HSE06 missed the measured gap, mostly an edge of absorption, by 0.7 eV on average, and was usually too wide.", "Coordinates of k are in the reciprocal axes of the conventional cell.", "The remaining notes are on the crystal's structure and ground state.", "In our tests on five chlorides and bromides, the gap in r²SCAN with a U was up to 1.5 eV too narrow.", "r²SCAN+U+rVV10 can choose the wrong magnetic order, or give one to a crystal that really has none."], "caution": "Some of these results are doubtful; see the notes after them.", "values": {"refractive_index_at_long_wavelengths": 1.71, "electronic_permittivity": 2.91, "refractive_index_at_589_nm": 1.73, "refractive_index_at_589_nm_by_polarisation": {"across c": 1.74, "along c": 1.72}, "birefringence_at_long_wavelengths": 0.023, "birefringence_at_589_nm": 0.014, "abbe_number": null, "onset_of_direct_absorption_at_1_per_μm_eV": 1.26, "onset_above_band_gap_eV": 0.0, "onset_of_direct_absorption_at_10_per_μm_eV": 2.8, "direct_absorption_at_589_nm_per_μm": 0.11, "efficiency_of_an_ideal_solar_cell_0.5_μm_thick_by_direct_absorption_percent": 15.4}, "structure": {"cell": {"a": 12.214, "c": 6.226}, "sites": [["Cs", "3d", 0.0421, 0.4642, 0], ["Cs", "3d", 0.2904, 0.2086, 0.474], ["Mn", "1a", 0, 0, 0.0313], ["Mn", "1b", "1/3", "2/3", 0.5552], ["Mn", "1c", "2/3", "1/3", 0.7348], ["Cl", "1a", 0, 0, 0.6533], ["Cl", "1b", "1/3", "2/3", 0.1764], ["Cl", "3d", 0.0586, 0.2065, 0.1479], ["Cl", "3d", 0.1896, 0.7316, 0.6678], ["Cl", "3d", 0.4908, 0.2728, 0.9465], ["Cl", "3d", 0.5497, 0.1577, 0.5233]], "relaxed_in": "r²SCAN+U+rVV10 (U = 1.7 eV on Mn)", "starting_structure": "a calculated one from the Alexandria database"}, "ground_state": {"method": "r²SCAN+U+rVV10", "program": "dft", "energy_above_hull_meV_per_atom": 73, "magnetic_order": "ferromagnetic", "kind_of_order_is_decided_in_this_method": false}, "notes_on_the_results": {"notes": ["Every transition is moved up by 0.86 eV, which makes the least direct gap 1.25 eV, as in HSE06. That is also its band gap.", "The transition across r²SCAN+U+rVV10's least direct gap, at a point near k = (0.33, 0.33, 0.49), is forbidden or nearly so: its Kane energy 2|p|²/m is under 0.01 eV. No transition at that point up to 3.0 eV higher has a mean Kane energy of 1 eV.", "Up to 8 eV, the mean ε₂, smoothed by 0.1 eV, has peaks of 0.35 at 1.4 eV, 1.2 at 2.9 eV, 3.9 at 4.7 eV and 1.9 at 6.9 eV.", "Light of 589 nm lies above the direct gap, so the index there is the real part of a complex one, which we haven't tested and which can change fast with the wavelength. The mean index rises by 0.0192 from 656 to 486 nm, for an Abbe number of 38.3, which doesn't count, since the crystal absorbs at or near those wavelengths.", "Sunlight (AM1.5G) offers 37.4 mA/cm² above the band gap of 1.25 eV, of which a film 500 nm thick on a mirror, with no reflection at its front, absorbs 17.9. With only the radiative loss of a perfect absorber with that gap, a film's efficiency would be 15.4%. That is as uncertain as the absorption near the edge.", "The shift exceeds the gap that it corrects, so the strength of the absorption near the edge is uncertain. Where that absorption is strong, the index is uncertain too, even at long wavelengths. In a magnet one shift for all transitions is crude, and those within an ion's own shell, which colour many such crystals, are missing.", "The remaining notes are on the crystal's structure and ground state.", "The crystal's relaxation moved far from the starting structure.", "The magnetic order is undecided, since the lowest states are too close to rank with confidence."]}, "run_times": {"this_property": ["HSE06 single point with band energies (23 atoms, 16 k-points, bands at 1 k-point, spin-polarised): 69 s on 32 vCPUs (AMD EPYC).", "r²SCAN+U+rVV10 single point with independent-particle optics (23 atoms, 54 k-points, 257 bands, k·p interpolation between the k-points, spin-polarised): 1.8 min on 16 vCPUs (AMD EPYC).", "r²SCAN+U+rVV10 single point with independent-particle optics (23 atoms, 54 k-points, 1 k-point for the optics, 46 empty bands, spin-polarised): 4.1 min on 16 vCPUs (Intel Xeon).", "Together these used 2.2 vCPU-hours."]}}